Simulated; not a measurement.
{"material": "amorphous SiO₂/largely crystalline HfO₂ with an oxide layer of 50% Ca and 50% Pr", "family": "dipole layers between amorphous silica and largely crystalline hafnia", "design": {"dopant": "Pr", "codopant": "Ca", "share": 50}, "added_cations_1e14_per_cm2": {"Ca": 3.63, "Pr": 3.63}, "method": "Learned potentials made this structure. NEP89 quenched the two films, and PET-MAD relaxed them, and then, with every mass set to 25 u, melted the middle of the stack at 5000 K, held it at 3200 K for 4.5 ps, cooled it to 1400 K in 9 ps and then to 100 K, and relaxed it. r²SCAN in our DFT code at 500 eV (PAW, Γ point, dipole correction) then relaxed it for up to 12 steps, towards 0.12 eV/Å. Atoms tagged 0 stayed where the potentials put them, and those tagged 2 moved as one body. The undoped stacks' and crystalline oxides' values were calculated beforehand in our DFT code, with the same PAW files. A threshold shift is the vacuum step of a blank, which is the same stack with a layer of HfO₂, less this stack's. The learned potential is poor for open 4f shells, so it melted La in place of Pr, and only the DFT relaxation tells the two apart. There Pr is trivalent, with its 4f electrons held in the core, so their levels are left out of the gap.", "check_against_measurements": "This method missed its check: for six elements, differences between mean shifts were 0.32 V off, where 0.25 was allowed and predicting no change gives 0.44. That supports a large change's direction, and not its size. The other quantities are unchecked. No measured shift was compared for Ca. No measured shift was compared for Pr.", "limits": "There is no silicon channel, gate metal or fixed charge, and the layer was put at the interface by hand. The potentials have no explicit long-range electrostatics. PET-MAD's energies favour large dipoles more than r²SCAN's do, so it probably exaggerates differences between layers. The slab's free faces can set its gap. The melt's height is fixed by an assumed volume for each oxide, which the added thickness mostly repeats.", "note": "This is one small glass. Its step scatters from glass to glass by 0.6 to 1.2 V, depending on the layer, so only the mean of many is a prediction. A state's shares are as our DFT code divides it among the atoms, and another division would give other shares.", "caution": "Some of these results are doubtful; see the notes after them.", "zero_of_the_shifts": "The blank only adds HfO₂ to HfO₂, which should shift nothing, yet its vacuum step lies 0.26 ± 0.05 V from that of the stack with no layer, for an unknown cause. So the zero of these shifts is unsure by about that much, and those from the blank were mostly more negative than the measured ones.", "threshold_shift_of_all_cells_V": {"mean": -0.807, "standard_error": 0.086, "cells": 125, "mean_from_the_stack_with_no_layer": -0.549}, "r2SCAN": {"vacuum_step_hafnia_less_silica_eV": 0.007, "slab_gap_eV": 3.762, "highest_filled_state_shares": {"O": 0.91, "Si": 0.0, "Hf": 0.02, "Ca": 0.01, "Pr": 0.06}, "lowest_empty_state_shares": {"O": 0.65, "Si": 0.31, "Hf": 0.01, "Ca": 0.03, "Pr": 0.01}, "threshold_shift_V": -1.596, "largest_force_left_eV_per_angstrom": 0.05, "dopants": {"Ca": {"effective_coordination_number": 4.14, "oxygen_bond_angstrom": 2.303, "share_of_its_oxygens_on_Si": 0.76, "share_of_its_oxygens_on_Hf": 0.18}, "Pr": {"effective_coordination_number": 5.93, "oxygen_bond_angstrom": 2.438, "share_of_its_oxygens_on_Si": 0.38, "share_of_its_oxygens_on_Hf": 0.62}}, "Si_O_Si_bridges": 43, "oxygens_on_one_Si": 10, "O_O_bonds": 0}, "structure_from_the_learned_potentials": {"cell_angstrom": [10.5, 10.5, 29.0], "elements": "O Si O O Si O O O O O O O Si Si O O Si Si O O Si O O O O O O Si Si O Si Si O Si Si Si O Si O O O Si Si O O O O O Si Si O O Si Si O O O O O O Si O O O O Si O O O O Si O O O O Hf O O Hf O O O O O O O Hf O O O O O O Hf O O O O Hf O O O Hf Hf O O Hf Hf O O O O O O O O Hf O Hf O Hf Hf O Hf O Hf O Hf O Hf Hf O Hf O O Hf O Hf Hf O O Hf O Hf Ca O O Pr O O O Pr O O Ca Pr Ca O Pr O Ca O", "tags": "111010100010011100000100100111111011000101011111000100100001010010110010122222112211112221212122112212111122211111121222122221212111212122211211111111111111111111", "positions_angstrom": [[6.022, 7.919, 12.267], [2.376, 8.307, 12.205], [2.516, 6.817, 12.855], [10.174, 3.996, 5.324], [6.305, 1.396, 11.337], [6.128, 1.006, 5.802], [5.338, 1.584, 10.055], [4.032, 7.667, 8.426], [0.287, 7.834, 7.64], [8.171, 8.088, 7.99], [5.501, 0.505, 16.231], [9.475, 1.37, 5.716], [5.433, 10.312, 6.697], [3.34, 4.276, 9.654], [9.806, 8.712, 9.952], [0.536, 1.583, 12.516], [9.619, 8.668, 8.39], [2.504, 10.096, 6.958], [2.319, 4.42, 5.703], [2.261, 8.677, 6.156], [0.765, 8.012, 6.096], [7.022, 7.003, 10.091], [1.303, 0.606, 6.585], [10.314, 9.224, 5.485], [0.348, 6.219, 14.275], [5.412, 8.695, 6.379], [7.575, 3.194, 5.626], [5.523, 4.227, 11.971], [5.144, 9.222, 11.863], [4.704, 4.339, 10.561], [7.192, 6.884, 11.692], [1.57, 5.626, 13.439], [10.297, 4.194, 9.938], [4.936, 7.294, 7.122], [3.816, 3.829, 14.592], [1.231, 4.324, 10.688], [6.409, 2.52, 7.929], [6.594, 1.3, 8.99], [6.242, 6.45, 7.569], [2.3, 3.119, 10.283], [8.523, 5.543, 8.548], [9.94, 1.262, 13.695], [10.264, 0.127, 6.369], [7.652, 1.171, 10.273], [2.272, 5.461, 10.098], [3.734, 9.168, 12.706], [6.712, 5.324, 12.035], [2.481, 4.847, 14.561], [9.132, 2.937, 6.033], [0.816, 5.0, 5.957], [6.099, 10.469, 8.179], [2.431, 8.199, 10.59], [6.217, 2.586, 6.303], [9.75, 4.507, 8.422], [1.145, 9.147, 12.739], [9.269, 3.171, 7.637], [0.504, 5.069, 7.555], [4.152, 6.164, 6.245], [0.719, 6.55, 5.392], [4.706, 9.299, 10.303], [3.755, 4.588, 6.476], [4.679, 4.536, 13.316], [2.544, 9.824, 8.55], [3.454, 4.271, 8.039], [9.078, 2.558, 14.135], [7.463, 6.754, 8.561], [6.286, 2.773, 12.186], [0.959, 4.642, 12.267], [3.888, 0.28, 6.556], [4.923, 3.544, 5.977], [3.415, 8.759, 9.444], [9.679, 10.195, 7.832], [1.13, 0.503, 19.183], [2.478, 2.435, 21.656], [10.252, 2.427, 21.85], [3.882, 7.677, 22.146], [2.51, 0.678, 23.607], [7.762, 0.679, 23.607], [10.082, 4.166, 18.408], [0.27, 8.263, 16.485], [10.246, 5.924, 21.855], [7.756, 4.178, 23.621], [1.055, 4.175, 19.85], [6.322, 7.613, 19.765], [6.038, 9.424, 18.202], [3.596, 4.284, 19.894], [9.129, 4.174, 22.146], [2.506, 4.176, 23.616], [0.071, 0.672, 23.665], [0.75, 5.798, 17.883], [2.469, 5.921, 21.658], [5.179, 7.973, 16.291], [7.719, 5.922, 21.66], [7.372, 5.901, 19.538], [7.728, 2.438, 21.66], [10.252, 9.422, 21.847], [5.984, 5.885, 17.872], [3.568, 7.621, 20.015], [1.22, 2.426, 23.238], [7.758, 7.675, 23.611], [1.076, 7.83, 19.358], [5.317, 7.682, 23.676], [4.848, 7.665, 18.288], [6.85, 9.477, 16.335], [6.054, 2.551, 17.865], [8.847, 4.139, 20.026], [3.882, 4.178, 22.145], [6.47, 2.43, 23.243], [4.998, 9.426, 21.854], [8.181, 0.408, 15.917], [8.786, 0.673, 19.934], [8.874, 7.704, 20.015], [8.538, 9.114, 17.847], [6.29, 4.168, 19.724], [3.519, 9.443, 18.023], [0.067, 7.675, 23.67], [4.804, 4.182, 18.214], [5.322, 0.678, 23.668], [9.134, 7.673, 22.143], [5.315, 4.178, 23.674], [7.532, 9.479, 19.614], [3.888, 0.68, 22.142], [2.506, 7.675, 23.613], [6.466, 5.927, 23.246], [5.003, 2.43, 21.853], [7.48, 2.424, 19.488], [4.995, 5.93, 21.859], [2.324, 9.466, 19.589], [2.476, 9.425, 21.657], [2.177, 5.925, 19.528], [9.93, 7.54, 18.167], [0.334, 0.588, 14.937], [1.218, 9.422, 23.238], [8.671, 2.693, 17.798], [7.728, 9.425, 21.658], [2.113, 2.355, 19.433], [0.064, 4.174, 23.672], [9.139, 0.674, 22.14], [6.468, 9.427, 23.24], [3.568, 0.698, 20.02], [9.028, 0.036, 13.067], [1.214, 5.922, 23.242], [6.28, 0.781, 19.672], [4.844, 0.75, 18.178], [10.104, 0.005, 11.08], [4.677, 4.212, 15.921], [8.541, 6.982, 12.511], [10.118, 0.707, 17.264], [8.746, 5.875, 18.03], [3.41, 6.045, 17.905], [7.616, 8.079, 15.123], [6.124, 6.258, 15.128], [5.943, 0.102, 12.233], [3.542, 2.408, 18.037], [9.062, 4.741, 13.458], [9.672, 8.566, 14.235], [1.895, 6.67, 16.213], [3.557, 2.325, 14.27], [7.087, 2.447, 15.65], [0.816, 2.688, 17.821], [2.269, 0.691, 13.659], [7.592, 4.654, 15.076]]}, "structure_after_r2SCAN": {"cell_angstrom": [10.5, 10.5, 29.0], "elements": "O Si O O Si O O O O O O O Si Si O O Si Si O O Si O O O O O O Si Si O Si Si O Si Si Si O Si O O O Si Si O O O O O Si Si O O Si Si O O O O O O Si O O O O Si O O O O Si O O O O Hf O O Hf O O O O O O O Hf O O O O O O Hf O O O O Hf O O O Hf Hf O O Hf Hf O O O O O O O O Hf O Hf O Hf Hf O Hf O Hf O Hf O Hf Hf O Hf O O Hf O Hf Hf O O Hf O Hf Ca O O Pr O O O Pr O O Ca Pr Ca O Pr O Ca O", "tags": "111010100010011100000100100111111011000101011111000100100001010010110010122222112211112221212122112212111122211111121222122221212111212122211211111111111111111111", "positions_angstrom": [[5.795, 7.88, 12.208], [2.201, 8.405, 12.144], [2.304, 6.924, 12.806], [10.174, 3.996, 5.324], [6.267, 1.391, 11.351], [6.128, 1.006, 5.802], [5.328, 1.57, 10.041], [4.032, 7.667, 8.426], [0.287, 7.834, 7.64], [8.171, 8.088, 7.99], [4.949, 0.614, 15.883], [9.475, 1.37, 5.716], [5.433, 10.312, 6.697], [3.276, 4.271, 9.641], [9.804, 8.717, 9.946], [0.311, 1.704, 12.411], [9.619, 8.668, 8.39], [2.504, 10.096, 6.958], [2.319, 4.42, 5.703], [2.261, 8.677, 6.156], [0.765, 8.012, 6.096], [6.924, 7.022, 10.046], [1.303, 0.606, 6.585], [10.314, 9.224, 5.485], [0.083, 6.38, 14.137], [5.412, 8.695, 6.379], [7.575, 3.194, 5.626], [5.412, 4.241, 11.922], [4.995, 9.249, 11.85], [4.666, 4.331, 10.482], [7.02, 6.909, 11.647], [1.319, 5.756, 13.35], [10.257, 4.133, 9.912], [4.936, 7.294, 7.122], [3.497, 3.918, 14.366], [1.167, 4.306, 10.686], [6.409, 2.52, 7.929], [6.594, 1.3, 8.99], [6.242, 6.45, 7.569], [2.251, 3.11, 10.28], [8.523, 5.543, 8.548], [9.618, 1.378, 13.49], [10.264, 0.127, 6.369], [7.635, 1.206, 10.28], [2.202, 5.448, 10.078], [3.567, 9.245, 12.653], [6.611, 5.329, 11.983], [2.217, 4.965, 14.456], [9.132, 2.937, 6.033], [0.816, 5.0, 5.957], [6.099, 10.469, 8.179], [2.351, 8.208, 10.544], [6.217, 2.586, 6.303], [9.75, 4.507, 8.422], [0.958, 9.259, 12.633], [9.269, 3.171, 7.637], [0.504, 5.069, 7.555], [4.152, 6.164, 6.245], [0.719, 6.55, 5.392], [4.635, 9.338, 10.278], [3.755, 4.588, 6.476], [4.466, 4.648, 13.171], [2.544, 9.824, 8.55], [3.454, 4.271, 8.039], [8.735, 2.646, 13.933], [7.463, 6.754, 8.561], [6.138, 2.776, 12.202], [0.791, 4.714, 12.207], [3.888, 0.28, 6.556], [4.923, 3.544, 5.977], [3.378, 8.744, 9.436], [9.679, 10.195, 7.832], [0.531, 0.6, 18.834], [1.833, 2.539, 21.294], [9.607, 2.531, 21.488], [3.237, 7.781, 21.784], [1.865, 0.782, 23.245], [7.117, 0.783, 23.245], [9.502, 4.281, 18.025], [-0.273, 8.5, 16.236], [9.601, 6.028, 21.493], [7.111, 4.282, 23.26], [0.433, 4.286, 19.479], [5.721, 7.721, 19.411], [5.432, 9.541, 17.847], [2.965, 4.362, 19.544], [8.484, 4.278, 21.784], [1.861, 4.28, 23.254], [-0.574, 0.776, 23.304], [0.176, 5.938, 17.515], [1.824, 6.025, 21.297], [4.607, 8.077, 15.944], [7.074, 6.026, 21.298], [6.788, 6.008, 19.183], [7.084, 2.542, 21.298], [9.608, 9.526, 21.485], [5.43, 5.995, 17.52], [2.966, 7.733, 19.652], [0.575, 2.53, 22.876], [7.114, 7.779, 23.249], [0.478, 7.929, 19.028], [4.672, 7.786, 23.314], [4.268, 7.776, 17.947], [6.293, 9.564, 15.988], [5.489, 2.613, 17.569], [8.239, 4.239, 19.642], [3.237, 4.282, 21.784], [5.826, 2.534, 22.881], [4.353, 9.53, 21.492], [7.658, 0.434, 15.503], [8.179, 0.782, 19.562], [8.263, 7.797, 19.656], [7.938, 9.236, 17.521], [5.685, 4.282, 19.391], [2.897, 9.503, 17.624], [-0.578, 7.779, 23.309], [4.244, 4.265, 17.908], [4.677, 0.782, 23.306], [8.489, 7.777, 21.781], [4.67, 4.282, 23.313], [6.905, 9.59, 19.267], [3.243, 0.784, 21.78], [1.862, 7.779, 23.251], [5.821, 6.031, 22.884], [4.358, 2.534, 21.491], [6.888, 2.511, 19.153], [4.35, 6.034, 21.498], [1.727, 9.567, 19.227], [1.831, 9.529, 21.296], [1.58, 6.018, 19.175], [9.335, 7.654, 17.849], [-0.093, 0.641, 14.762], [0.574, 9.526, 22.876], [8.089, 2.756, 17.434], [7.083, 9.529, 21.297], [1.518, 2.467, 19.059], [-0.58, 4.278, 23.31], [8.494, 0.778, 21.779], [5.824, 9.531, 22.878], [2.965, 0.787, 19.637], [8.751, 0.177, 12.758], [0.57, 6.026, 22.88], [5.668, 0.867, 19.356], [4.268, 0.854, 17.823], [10.026, 0.132, 10.918], [4.371, 4.208, 15.693], [8.376, 7.082, 12.423], [9.512, 0.788, 16.989], [8.164, 5.996, 17.674], [2.863, 6.131, 17.576], [7.159, 8.128, 14.879], [5.722, 6.28, 14.997], [5.857, 0.09, 12.22], [2.966, 2.518, 17.672], [8.809, 4.852, 13.441], [9.246, 8.74, 14.04], [1.452, 7.021, 16.0], [3.22, 2.454, 13.925], [6.65, 2.55, 15.411], [0.236, 2.793, 17.456], [1.942, 0.736, 13.687], [7.295, 4.732, 14.959]]}, "notes_on_the_results": {"known_limit": "Where our DFT code holds a lanthanide's 4f shell in the core, it uses pslibrary's PAW files with an added f projector. That projector was set by agreement with VASP, so a repeat in VASP isn't wholly independent. "}, "run_times": ["melt and quench of 2 cells with the learned potential PET-MAD, 64 runs (162 atoms): 2,072 to 5,404 s each on 4 vCPUs (AMD EPYC, Intel Xeon).", "r²SCAN relaxation in our DFT code, 126 runs (162 atoms): 146 to 1,388 s each on 16 vCPUs (AMD EPYC, Intel Xeon).", "HSE06 single point in our DFT code, 4 runs (162 atoms): 453 to 1,267 s each on 16 vCPUs (AMD EPYC, Intel Xeon)."]}